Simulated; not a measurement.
{"formula": "Hf5MoRu4", "space_group": "P4/mmm", "property": "electric field gradients and quadrupole couplings", "method": {"name": "r²SCAN", "program": "dft", "known_error": "In our tests on 74 crystals, 83 quadrupole couplings of various elements lay typically 10% from the measured ones, and within 25% four times in five, though small ones can be far off."}, "notes": ["Spin–orbit coupling is left out, which can move the gradients at and beside Hf. In our tests it moved some heavy elements' by next to nothing, and Bi's in Bi₂Se₃ by over half."], "caution": "Some of these results are doubtful; see the notes after them.", "structure": {"cell": {"a": 3.236, "c": 16.343}, "sites": [["Hf", "1a", 0, 0, 0], ["Hf", "2g", 0, 0, 0.1986], ["Hf", "2g", 0, 0, 0.3968], ["Mo", "1d", 0.5, 0.5, 0.5], ["Ru", "2h", 0.5, 0.5, 0.0983], ["Ru", "2h", 0.5, 0.5, 0.2948]], "relaxed_in": "r²SCAN", "starting_structure": "a calculated one from the Alexandria database"}, "values": {"sites": null}, "ground_state": {"method": "r²SCAN", "program": "dft", "energy_above_hull_meV_per_atom": 28, "magnetic_order": "none"}, "notes_on_the_results": {"notes": ["The gradients are for atoms at rest. Vzz is the tensor's principal value of largest size, in 10²¹ V/m², and η its asymmetry. C_Q is the size of eQVzz/h, for ¹⁷⁷Hf, which has spin 7/2 and Q = +3370 mb (Stone, IAEA, INDC(NDS)-0833, 2021). A site's number counts its element's sites in the structure's order. None is given as a value, since a gradient at Hf didn't settle.", "The gradient at Hf1 didn't settle, since its Vzz of about −0.01 changes by 0.15 on a coarser mesh of k-points.", "At Hf2, Vzz = +0.82 along c and η = 0, so ¹⁷⁷Hf has C_Q = 66.7 MHz and its highest NQR line at 14.3 MHz. A coarser mesh of k-points changes it by 18%.", "At Hf3, Vzz = −0.78 along c and η = 0, so ¹⁷⁷Hf has C_Q = 63.4 MHz and its highest NQR line at 13.6 MHz.", "Vzz at other sites: Mo +5.79, Ru1 −1.10, Ru2 −1.99.", "At another element's site that isn't called unsure, a coarser mesh of k-points may change the gradient by up to a quarter, or by 0.04 × 10²¹ V/m² where it is small."]}, "run_times": {"this_property": ["r²SCAN single point with electric field gradients, 2 runs (10 atoms): 26 s (1,176 k-points) and 53 s (2,352 k-points) on 16 vCPUs (Intel Xeon)."]}}